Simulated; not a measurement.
{"formula": "CsGdBeS3", "space_group": "Cmcm", "property": "band gap", "method": {"name": "HSE06, without phonons or spin–orbit coupling", "program": "dft", "known_error": "In our tests on 150 semiconductors to which it gave 1 to 4 eV, HSE06 missed the measured gap by 0.3 eV on average, and was up to about 1 eV too narrow in ionic ones."}, "notes": ["Whether the gap is direct is judged in the zone of the magnetic cell, which is twice as large as the crystal's primitive cell and folds its bands.", "HSE06 with spin–orbit coupling isn't set up here for magnets.", "The remaining notes are on the crystal's structure and ground state.", "r²SCAN+rVV10 can choose the wrong magnetic order, or give one to a crystal that really has none."], "structure": {"cell": {"a": 3.923, "b": 15.226, "c": 10.497}, "sites": [["Cs", "4c", 0, 0.2644, 0.25], ["Gd", "4a", 0, 0, 0], ["Be", "4c", 0, 0.5435, 0.25], ["S", "4c", 0, 0.9562, 0.25], ["S", "8f", 0, 0.3867, 0.5796]], "relaxed_in": "r²SCAN+rVV10", "starting_structure": "a calculated one from the Open Quantum Materials Database"}, "values": {"band_gap_eV": 3.51, "gap_type": "indirect", "least_direct_gap_eV": 3.59, "band_gap_with_spin_orbit_eV": null}, "ground_state": {"method": "r²SCAN+rVV10", "program": "dft", "energy_above_hull_meV_per_atom": 41, "band_gap_eV": 2.96, "magnetic_order": "antiferromagnetic"}, "run_times": {"this_property": ["HSE06 single point with band energies (24 atoms, 12 k-points, bands at 7 k-points, spin-polarised): 46 s on 32 vCPUs (Intel Xeon)."]}}